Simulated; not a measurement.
{"formula": "K2Si4O9", "space_group": "P6_3/m", "property": "infrared spectrum", "method": {"name": "r²SCAN, from the harmonic vibrations at Γ and the Born charges", "program": "dft", "known_error": "In our tests of r²SCAN on 200 measured infrared and Raman lines of 41 crystals, half of the frequencies were within 1.6% and nine in ten within 7%, soft ones worst, but no intensity was compared with a measurement."}, "notes": ["By symmetry, the optical modes are 8Ag + 6E1g + 8E2g, seen in Raman spectra alone; 6Au + 8E1u, seen in infrared spectra alone; and 6Bg + 9Bu + 7E2u, seen in neither.", "Only a few kinds of bond are examined in naming a mode's motion, so it may also stretch others.", "The lines are at their harmonic, transverse frequencies. Stability away from Γ wasn't calculated. Intensities are areas, averaged over directions and for a mole of the formula as it's written. A relative one has the largest as 100, and is null where symmetry forbids the line. Brackets give the direction of the field that is absorbed. Only the main shares of the kinetic energy are given.", "The remaining notes are on the crystal's structure and ground state.", "The measured crystal that matches it was made under high pressure, and may be only metastable at normal pressure.", "The gap in r²SCAN is typically 20 to 30% too narrow, by our tests."], "caution": "Some of these results are doubtful; see the notes after them.", "structure": {"cell": {"a": 6.615, "c": 9.532}, "sites": [["K", "4f", "1/3", "2/3", 0.0569], ["Si", "2b", 0, 0, 0], ["Si", "6h", 0.3652, 0.1307, 0.25], ["O", "6h", 0.4907, 0.4173, 0.25], ["O", "12i", 0.0212, 0.7896, 0.6061]], "relaxed_in": "r²SCAN", "starting_structure": "a measured one from the Crystallography Open Database"}, "values": {"infrared_active_lines": 14, "strongest_line_cm-1": 986, "its_intensity_km_per_mol": 2792, "total_intensity_km_per_mol": 11097, "highest_polar_longitudinal_frequency_cm-1": 1167, "lines": [{"frequency_cm-1": 90, "symmetry": "E1g", "relative_intensity": null, "raman_active": true, "kinetic_energy": "O 71%, K 16%"}, {"frequency_cm-1": 109, "symmetry": "E2u", "relative_intensity": null, "raman_active": false, "kinetic_energy": "K 97%"}, {"frequency_cm-1": 114, "symmetry": "Bg", "relative_intensity": null, "raman_active": false, "kinetic_energy": "K 97%"}, {"frequency_cm-1": 120, "symmetry": "E2g", "relative_intensity": null, "raman_active": true, "kinetic_energy": "K 77%"}, {"frequency_cm-1": 131, "symmetry": "Au (∥ c)", "relative_intensity": 4, "raman_active": false, "kinetic_energy": "K 76%, O 15%"}, {"frequency_cm-1": 132, "symmetry": "Ag", "relative_intensity": null, "raman_active": true, "kinetic_energy": "K 96%"}, {"frequency_cm-1": 133, "symmetry": "E1u (⊥ c)", "relative_intensity": 9, "raman_active": false, "kinetic_energy": "K 76%"}, {"frequency_cm-1": 135, "symmetry": "E1g", "relative_intensity": null, "raman_active": true, "kinetic_energy": "K 83%"}, {"frequency_cm-1": 145, "symmetry": "Bu", "relative_intensity": null, "raman_active": false, "kinetic_energy": "K 98%"}, {"frequency_cm-1": 156, "symmetry": "Bg", "relative_intensity": null, "raman_active": false, "kinetic_energy": "O 85%"}, {"frequency_cm-1": 179, "symmetry": "E2g", "relative_intensity": null, "raman_active": true, "kinetic_energy": "O 48%, Si 30%, K 22%"}, {"frequency_cm-1": 198, "symmetry": "E2u", "relative_intensity": null, "raman_active": false, "kinetic_energy": "O 82%, Si 16%"}, {"frequency_cm-1": 200, "symmetry": "Ag", "relative_intensity": null, "raman_active": true, "kinetic_energy": "O 71%, Si 25%"}, {"frequency_cm-1": 248, "symmetry": "E1g", "relative_intensity": null, "raman_active": true, "kinetic_energy": "O 99%"}, {"frequency_cm-1": 249, "symmetry": "E2u", "relative_intensity": null, "raman_active": false, "kinetic_energy": "O 90%"}, {"frequency_cm-1": 254, "symmetry": "Au (∥ c)", "relative_intensity": 0, "raman_active": false, "kinetic_energy": "O 95%"}, {"frequency_cm-1": 262, "symmetry": "Bu", "relative_intensity": null, "raman_active": false, "kinetic_energy": "O 55%, Si 44%"}, {"frequency_cm-1": 265, "symmetry": "E1u (⊥ c)", "relative_intensity": 0, "raman_active": false, "kinetic_energy": "O 73%, Si 27%"}, {"frequency_cm-1": 297, "symmetry": "E2g", "relative_intensity": null, "raman_active": true, "kinetic_energy": "O 89%"}, {"frequency_cm-1": 301, "symmetry": "E2u", "relative_intensity": null, "raman_active": false, "kinetic_energy": "O 59%, Si 41%"}, {"frequency_cm-1": 323, "symmetry": "Bg", "relative_intensity": null, "raman_active": false, "kinetic_energy": "O 84%, Si 16%"}, {"frequency_cm-1": 367, "symmetry": "Ag", "relative_intensity": null, "raman_active": true, "kinetic_energy": "O 50%, Si 50%"}, {"frequency_cm-1": 377, "symmetry": "Bu", "relative_intensity": null, "raman_active": false, "kinetic_energy": "O 67%, Si 33%"}, {"frequency_cm-1": 403, "symmetry": "E2g", "relative_intensity": null, "raman_active": true, "kinetic_energy": "O 55%, Si 45%"}, {"frequency_cm-1": 404, "symmetry": "Au (∥ c)", "relative_intensity": 18, "raman_active": false, "kinetic_energy": "O 79%, Si 20%"}, {"frequency_cm-1": 408, "symmetry": "E1u (⊥ c)", "relative_intensity": 13, "raman_active": false, "kinetic_energy": "O 84%, Si 16%"}, {"frequency_cm-1": 418, "symmetry": "Bg", "relative_intensity": null, "raman_active": false, "kinetic_energy": "O 92%"}, {"frequency_cm-1": 434, "symmetry": "E1u (⊥ c)", "relative_intensity": 33, "raman_active": false, "kinetic_energy": "O 62%, Si 38%"}, {"frequency_cm-1": 445, "symmetry": "Bu", "relative_intensity": null, "raman_active": false, "kinetic_energy": "Si 70%, O 29%"}, {"frequency_cm-1": 448, "symmetry": "E1g", "relative_intensity": null, "raman_active": true, "kinetic_energy": "O 83%, Si 16%"}, {"frequency_cm-1": 463, "symmetry": "E2u", "relative_intensity": null, "raman_active": false, "kinetic_energy": "O 67%, Si 33%"}, {"frequency_cm-1": 474, "symmetry": "E2g", "relative_intensity": null, "raman_active": true, "kinetic_energy": "O 97%"}, {"frequency_cm-1": 481, "symmetry": "Au (∥ c)", "relative_intensity": 27, "raman_active": false, "kinetic_energy": "O 68%, Si 32%"}, {"frequency_cm-1": 522, "symmetry": "E1g", "relative_intensity": null, "raman_active": true, "kinetic_energy": "O 73%, Si 27%"}, {"frequency_cm-1": 544, "symmetry": "Ag", "relative_intensity": null, "raman_active": true, "kinetic_energy": "O 88%"}, {"frequency_cm-1": 544, "symmetry": "Bu", "relative_intensity": null, "raman_active": false, "kinetic_energy": "O 83%, Si 17%"}, {"frequency_cm-1": 561, "symmetry": "E1u (⊥ c)", "relative_intensity": 44, "raman_active": false, "kinetic_energy": "Si 71%, O 29%", "motion": "stretches Si–O"}, {"frequency_cm-1": 566, "symmetry": "Ag", "relative_intensity": null, "raman_active": true, "kinetic_energy": "O 96%"}, {"frequency_cm-1": 576, "symmetry": "Bu", "relative_intensity": null, "raman_active": false, "kinetic_energy": "O 96%"}, {"frequency_cm-1": 624, "symmetry": "Bg", "relative_intensity": null, "raman_active": false, "kinetic_energy": "O 71%, Si 28%"}, {"frequency_cm-1": 630, "symmetry": "E2u", "relative_intensity": null, "raman_active": false, "kinetic_energy": "Si 64%, O 36%", "motion": "stretches Si–O"}, {"frequency_cm-1": 641, "symmetry": "Ag", "relative_intensity": null, "raman_active": true, "kinetic_energy": "Si 67%, O 32%"}, {"frequency_cm-1": 648, "symmetry": "Au (∥ c)", "relative_intensity": 3, "raman_active": false, "kinetic_energy": "Si 58%, O 42%", "motion": "stretches Si–O"}, {"frequency_cm-1": 711, "symmetry": "Bu", "relative_intensity": null, "raman_active": false, "kinetic_energy": "Si 85%, O 15%", "motion": "stretches Si–O"}, {"frequency_cm-1": 731, "symmetry": "E2g", "relative_intensity": null, "raman_active": true, "kinetic_energy": "Si 61%, O 39%", "motion": "stretches Si–O"}, {"frequency_cm-1": 738, "symmetry": "E1u (⊥ c)", "relative_intensity": 56, "raman_active": false, "kinetic_energy": "Si 67%, O 33%", "motion": "stretches Si–O"}, {"frequency_cm-1": 939, "symmetry": "E2g", "relative_intensity": null, "raman_active": true, "kinetic_energy": "O 71%, Si 29%", "motion": "stretches Si–O"}, {"frequency_cm-1": 941, "symmetry": "Bu", "relative_intensity": null, "raman_active": false, "kinetic_energy": "O 80%, Si 20%", "motion": "stretches Si–O"}, {"frequency_cm-1": 943, "symmetry": "Ag", "relative_intensity": null, "raman_active": true, "kinetic_energy": "O 81%, Si 19%", "motion": "stretches Si–O"}, {"frequency_cm-1": 986, "symmetry": "E1u (⊥ c)", "relative_intensity": 100, "raman_active": false, "kinetic_energy": "O 73%, Si 27%", "motion": "stretches Si–O"}, {"frequency_cm-1": 1014, "symmetry": "E1g", "relative_intensity": null, "raman_active": true, "kinetic_energy": "O 59%, Si 41%", "motion": "stretches Si–O"}, {"frequency_cm-1": 1017, "symmetry": "E2g", "relative_intensity": null, "raman_active": true, "kinetic_energy": "O 89%", "motion": "stretches Si–O"}, {"frequency_cm-1": 1030, "symmetry": "E1u (⊥ c)", "relative_intensity": 6, "raman_active": false, "kinetic_energy": "O 90%", "motion": "stretches Si–O"}, {"frequency_cm-1": 1038, "symmetry": "Au (∥ c)", "relative_intensity": 83, "raman_active": false, "kinetic_energy": "O 57%, Si 43%", "motion": "stretches Si–O"}, {"frequency_cm-1": 1052, "symmetry": "Bu", "relative_intensity": null, "raman_active": false, "kinetic_energy": "O 74%, Si 26%", "motion": "stretches Si–O"}, {"frequency_cm-1": 1070, "symmetry": "E2u", "relative_intensity": null, "raman_active": false, "kinetic_energy": "O 64%, Si 36%", "motion": "stretches Si–O"}, {"frequency_cm-1": 1105, "symmetry": "Ag", "relative_intensity": null, "raman_active": true, "kinetic_energy": "O 79%, Si 21%", "motion": "stretches Si–O"}, {"frequency_cm-1": 1205, "symmetry": "Bg", "relative_intensity": null, "raman_active": false, "kinetic_energy": "O 65%, Si 35%", "motion": "stretches Si–O"}]}, "ground_state": {"method": "r²SCAN", "program": "dft", "energy_above_hull_meV_per_atom": 0, "magnetic_order": "none"}, "notes_on_the_results": {"notes": ["The second strongest line, at 1038 cm⁻¹, is 83% as strong as the strongest, so a small error could make them change places.", "The Born charges, as means over directions and each element's atoms, are 1.22 for K, 3.40 for Si and −1.78 for O. A line's dipole needn't follow from the mean Born charges, since their principal values run from 2.84 to 4.69 for Si and from −2.74 to −1.13 for O."]}, "run_times": {"this_property": ["r²SCAN DFPT Γ-point phonons, permittivity and Born charges with their ground state (30 atoms, 48 k-points, further k-points of its own for the field's response): 49 s on 16 vCPUs (AMD EPYC)."]}}